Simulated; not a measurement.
{"formula": "Ti", "space_group": "P6_3/mmc", "property": "magnetic ground state among collinear orders", "method": {"name": "r²SCAN", "program": "dft", "known_error": "On metals with no moment on V to Ni or in an f shell in our tests, it told rightly whether a magnet has a net moment or is an antiferromagnet in 4 of 7, gave moments to 7 of 18 that have no magnetic order, and made weak magnets' moments several times too large. Its competing phases and elements may have used one too. Put on one zero, their energies agreed within 0.13 meV per atom in nine of ten, but about one magnetic run in fifty ended in another state."}, "notes": ["The moments are spins alone, and a site's is that within a sphere whose radius is about 0.4 of its atom's shortest bond.", "A label such as Ti1 counts that element's sites, in the structure's order.", "The polarisation is averaged over about 0.1 eV.", "A crystal with this formula and space group has been made, but this one began from another, predicted structure, and needn't have the same arrangement of atoms."], "caution": "Some of these results are doubtful; see the notes after them.", "values": {"magnetic_order": "ferrimagnetic", "kind_of_order_is_decided_in_this_method": false, "net_moment_μB_per_formula_unit": 0.05, "magnetisation_T": 0.031, "site_moments_μB": {"Ti1": 0.2, "Ti2": -0.13}, "spin_polarisation_at_fermi_level_percent": 10, "list_of_orders": [{"order": "parallel spins on Ti1 with Ti2 opposed", "energy_meV_per_magnetic_atom": 0}, {"order": "spins opposed in 2/3 of the Ti1–Ti1 pairs at 2.93 Å (0.3 μB on Ti)", "energy_meV_per_magnetic_atom": 0.2}, {"order": "no moments", "energy_meV_per_magnetic_atom": 0.4}]}, "structure": {"cell": {"a": 2.93, "c": 9.382}, "sites": [["Ti", "2a", 0, 0, 0], ["Ti", "2c", "1/3", "2/3", 0.25]], "relaxed_in": "r²SCAN", "starting_structure": "a calculated one from the Alexandria database"}, "ground_state": {"method": "r²SCAN", "program": "dft", "energy_above_hull_meV_per_atom": 68}, "notes_on_the_results": {"notes": ["By their coarse meshes of k-points, the list's energies can be several meV off.", "The crystal lies 68 meV per atom above another structure of this formula, one from the Materials Project in space group P6/mmm.", "The magnetic order is undecided, since the lowest states are too close to rank with confidence. The values are for one of them. Spins are opposed in all of the Ti1–Ti2 pairs at 2.89 Å and in none of the Ti1–Ti1 pairs at 2.93 Å. DFT often gives a metal weak moments that the real one lacks, so this one's may not be real.", "This is the lowest state found from six collinear starts. The list's distances and energies, per Ti, are from rougher runs with fewer k-points, on the structure relaxed from parallel spins. With the two compared states relaxed and with the full k-points, the best other state lies within 0.1 meV per Ti of it."]}}